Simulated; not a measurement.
{"material": "amorphous Ti₀.₆Hf₀.₄O₂ on monolayer WSe₂", "family": "amorphous insulators on monolayer channels", "design": {"channel": "WSe2", "host": "Ti", "guest": "Hf", "share": 0.4, "nitrogen": 0}, "what": "one periodic stack of amorphous Ti₀.₆Hf₀.₄O₂ and monolayer WSe₂, with two interfaces", "formula": "Hf16Ti24W12H8O84Se24", "method": "A stack is periodic, with one perfect trigonal prismatic sheet of 12 formula units between the two faces of a film of the insulator. The film was melted and quenched alone by the learned potential PET-MAD, with every mass set to 25 u, and four hydrogens on each face, which extra anions balance (two H₂O in an oxide). Restraints kept it within 21 Å, the anions apart, and each hydrogen on an anion near its face. That potential, with D3's dispersion, laid the sheet on the film and set the stack's height. Then r²SCAN+rVV10 relaxed its atoms for up to about eight steps at Γ, and r²SCAN at one other k-point lined up the sheet and the film's middle by the potentials at their atoms. The insulator's edges are medians over 6 cells of the glass alone, which PET-MAD quenched and r²SCAN relaxed. They are from PBE0 with 1/ε∞ of exact exchange, in one snapshot of PET-MAD's zero-point and 300 K vibrations. The sheet is cut from the 2H crystal, as r²SCAN+rVV10 relaxes that. Its edges are the free sheet's in HSE06, each moved as spin–orbit coupling moves r²SCAN's. The code is our DFT code, but for the crystal, the spin–orbit shifts and the glass's ε∞, which are VASP's.", "check_against_measurements": {"summary": "This method failed its check, against 20 barriers for holes by photoemission on MoS₂ and WS₂ of one or more layers. A change of insulator was 1.31 eV off (root mean square), where 0.5 was allowed and predicting no change gives 1.28. The values were 1.0 eV off, and the worst, one each of TiO₂ and ZnO, 2.5 eV. Three changes of channel on silica were 0.95 eV off, against 0.57. Six conduction edges by internal photoemission were from 0.4 eV too low to 1.4 eV too high. These figures are from before hydrogen was tethered to the anions in the melt. The channel's gap, which the barrier for electrons subtracts, is unchecked, as are the density, the permittivity and the bonds.", "properties": {}}, "caveats": ["The barriers rest on the dipoles of the film's faces, which the potential and the assumed amount of hydrogen set, and the standard errors leave that out. The potential feels no long-range field, and nothing keeps a film unpolarised. So a stack's barriers are for the film's middle, between faces whose own can differ by 2 eV. An insulator that is grown on a sheet may meet it quite differently, and its screening of the sheet's gap isn't included.", "A stack has a gap if r²SCAN gives it over 0.3 eV at its one k-point. The others are averaged in, and the mean is unsound if they are the majority.", "By our own rule, a cell is partly crystallised if its cations' strongest Bragg peak is over half a perfect crystal's. Glassy ones have 0.15 to 0.4 of it, and some lie between.", "The hybrid's gaps of these glasses can miss those of real films by about 2 eV either way. Silica's is 9.9 eV against a measured 8.9 (Afanas'ev and Stesmans, 2000).", "The quick quench leaves defects in some films, such as molecules of water, or silicon with under four anions."], "this_stack": {"electron_barrier_ev": 0.17, "hole_barrier_ev": 2.982, "r2scan_gap_at_one_k_point_ev": 1.375}, "mean_of_all_stacks": {"electron_barrier_ev": -0.011, "hole_barrier_ev": 3.162, "percent_with_a_gap": 100.0}, "partly_crystallised": false, "strongest_bragg_peak_of_the_cations": 0.356, "closest_pair_across_without_hydrogen": {"atoms": "Se–O", "angstrom": 3.0}, "hydrogens_on_no_anion": 0, "oxygens_with_two_or_more_hydrogens": 1, "quench_ps": 14.1, "structure_from_learned_potential": {"lattice_angstrom": [[11.424, 0.0, 0.0], [-5.712, 9.894, 0.0], [0.0, 0.0, 23.303]], "sites_fractional": [["W", 0.1482, 0.6553, 0.0724], ["Se", 0.8165, 0.3224, 0.0027], ["Se", 0.8135, 0.3214, 0.1438], ["W", 0.3135, 0.9881, 0.0717], ["Se", 0.981, 0.6552, 0.001], ["Se", 0.9824, 0.6565, 0.1433], ["W", 0.1474, 0.155, 0.0726], ["Se", 0.814, 0.8211, 0.0016], ["Se", 0.8144, 0.821, 0.1443], ["W", 0.3122, 0.4866, 0.0732], ["Se", 0.9805, 0.1546, 0.0013], ["Se", 0.981, 0.1542, 0.1445], ["W", 0.4806, 0.8227, 0.073], ["Se", 0.1473, 0.4875, 0.0014], ["Se", 0.1469, 0.4886, 0.1444], ["W", 0.479, 0.3202, 0.0721], ["Se", 0.1471, 0.9886, 0.0004], ["Se", 0.1479, 0.9885, 0.1438], ["W", 0.6478, 0.6551, 0.0731], ["Se", 0.3135, 0.3215, 0.001], ["Se", 0.3142, 0.321, 0.1444], ["W", 0.8143, 0.9877, 0.0729], ["Se", 0.4796, 0.6541, 0.0027], ["Se", 0.4794, 0.655, 0.1445], ["W", 0.6468, 0.1541, 0.0725], ["Se", 0.3148, 0.8215, 0.0007], ["Se", 0.3139, 0.8231, 0.1434], ["W", 0.8146, 0.4893, 0.0727], ["Se", 0.4807, 0.1544, 0.0009], ["Se", 0.4795, 0.1536, 0.143], ["W", 0.9812, 0.8223, 0.0724], ["Se", 0.6472, 0.4878, 0.0015], ["Se", 0.6454, 0.487, 0.1431], ["W", 0.9822, 0.3213, 0.0734], ["Se", 0.648, 0.9883, 0.0014], ["Se", 0.6474, 0.9885, 0.1441], ["Hf", 0.3134, 0.679, 0.7635], ["O", 0.6825, 0.8587, 0.5708], ["O", 0.1648, 0.4673, 0.748], ["Ti", 0.718, 0.5603, 0.6142], ["Ti", 0.8585, 0.6822, 0.8007], ["O", 0.7876, 0.4399, 0.3628], ["Ti", 0.2165, 0.0859, 0.7169], ["Hf", 0.9845, 0.4995, 0.7537], ["O", 0.1679, 0.7083, 0.5146], ["O", 0.5712, 0.6723, 0.4168], ["Ti", 0.8562, 0.8625, 0.5652], ["O", 0.895, 0.3688, 0.6847], ["Ti", 0.8759, 0.3812, 0.6065], ["O", 0.7773, 0.823, 0.4818], ["O", 0.8953, 0.2133, 0.5862], ["O", 0.2046, 0.3761, 0.3751], ["Ti", 0.0891, 0.519, 0.5082], ["O", 0.6454, 0.7724, 0.8823], ["O", 0.8129, 0.6874, 0.5501], ["O", 0.8835, 0.551, 0.6229], ["O", 0.8387, 0.9351, 0.3781], ["O", 0.3511, 0.6415, 0.3569], ["O", 0.619, 0.3611, 0.6477], ["O", 0.0079, 0.0048, 0.5272], ["O", 0.8655, 0.7745, 0.649], ["O", 0.1862, 0.2839, 0.8091], ["O", 0.4644, 0.3656, 0.856], ["O", 0.3696, 0.6706, 0.6807], ["O", 0.6255, 0.2418, 0.77], ["O", 0.5088, 0.9282, 0.6094], ["O", 0.5899, 0.8014, 0.2903], ["O", 0.6951, 0.2214, 0.5739], ["O", 0.9597, 0.6747, 0.7351], ["O", 0.2321, 0.9433, 0.4869], ["O", 0.1715, 0.0992, 0.6256], ["Hf", 0.0584, 0.1845, 0.598], ["Ti", 0.1354, 0.7912, 0.446], ["O", 0.9055, 0.2882, 0.7865], ["O", 0.3497, 0.2766, 0.7245], ["Ti", 0.1487, 0.8364, 0.7747], ["O", 0.7503, 0.6876, 0.3296], ["O", 0.1176, 0.6139, 0.6863], ["O", 0.0787, 0.4818, 0.592], ["O", 0.8967, 0.4206, 0.5238], ["Ti", 0.3514, 0.4302, 0.5334], ["O", 0.257, 0.6649, 0.2621], ["O", 0.7412, 0.0456, 0.4974], ["Ti", 0.7293, 0.1421, 0.7553], ["Hf", 0.7177, 0.0386, 0.6251], ["O", 0.6144, 0.0777, 0.6905], ["O", 0.4474, 0.8011, 0.8248], ["Ti", 0.1982, 0.5108, 0.6535], ["O", 0.2652, 0.8194, 0.3885], ["O", 0.6499, 0.4629, 0.5478], ["O", 0.0793, 0.1219, 0.427], ["O", 0.7473, 0.2606, 0.4335], ["O", 0.8488, 0.1117, 0.7053], ["Hf", 0.4043, 0.4886, 0.3788], ["Ti", 0.4148, 0.6622, 0.2815], ["O", 0.8414, 0.4983, 0.807], ["Ti", 0.843, 0.5989, 0.3203], ["O", 0.5954, 0.6017, 0.6398], ["Ti", 0.9472, 0.9498, 0.4381], ["Hf", 0.1652, 0.6323, 0.3368], ["Hf", 0.5964, 0.3054, 0.408], ["O", 0.4729, 0.3539, 0.3578], ["O", 0.074, 0.8498, 0.5785], ["O", 0.4328, 0.7531, 0.5349], ["Ti", 0.4094, 0.9537, 0.6724], ["O", 0.3346, 0.8635, 0.7398], ["O", 0.6631, 0.2656, 0.8926], ["Ti", 0.5315, 0.2853, 0.7128], ["O", 0.5447, 0.2762, 0.2643], ["O", 0.2237, 0.4968, 0.4873], ["O", 0.1458, 0.6682, 0.8002], ["O", 0.5834, 0.4414, 0.7577], ["Ti", 0.675, 0.6102, 0.4909], ["O", 0.4579, 0.6116, 0.7825], ["Ti", 0.8063, 0.2231, 0.5009], ["Hf", 0.5973, 0.8434, 0.4824], ["O", 0.0467, 0.5787, 0.4275], ["Hf", 0.4018, 0.4159, 0.7889], ["Hf", 0.0457, 0.7314, 0.6485], ["O", 0.5261, 0.6017, 0.5265], ["O", 0.125, 0.316, 0.6644], ["O", 0.014, 0.8086, 0.8291], ["O", 0.3238, 0.5205, 0.5999], ["O", 0.5108, 0.1126, 0.369], ["O", 0.16, 0.2746, 0.5301], ["O", 0.0232, 0.6871, 0.3201], ["O", 0.6673, 0.5007, 0.438], ["Ti", 0.15, 0.3017, 0.4438], ["Hf", 0.844, 0.9021, 0.7031], ["O", 0.0162, 0.4348, 0.3357], ["Ti", 0.5986, 0.8038, 0.8112], ["O", 0.6596, 0.8602, 0.6787], ["O", 0.9996, 0.8229, 0.4275], ["O", 0.3908, 0.3202, 0.5709], ["Hf", 0.3472, 0.8715, 0.5454], ["Hf", 0.6458, 0.3822, 0.8359], ["O", 0.3947, 0.1042, 0.6873], ["O", 0.2362, 0.0236, 0.7865], ["O", 0.5833, 0.8957, 0.3958], ["Hf", 0.5273, 0.257, 0.5627], ["O", 0.6914, 0.9951, 0.7964], ["O", 0.4797, 0.9567, 0.4768], ["Ti", 0.9214, 0.4075, 0.3989], ["O", 0.3691, 0.0597, 0.5736], ["O", 0.7733, 0.7794, 0.7743], ["O", 0.5136, 0.2329, 0.4807], ["O", 0.9827, 0.3136, 0.4542], ["O", 0.2611, 0.8256, 0.6274], ["Hf", 0.5078, 0.7063, 0.6141], ["O", 0.7303, 0.5905, 0.8636], ["O", 0.3544, 0.3831, 0.4557], ["O", 0.4253, 0.5151, 0.2898], ["O", 0.1277, 0.8971, 0.7011], ["Ti", 0.6782, 0.7934, 0.3551], ["Ti", 0.4603, 0.9524, 0.3999], ["O", 0.893, 0.0027, 0.6224], ["Hf", 0.0399, 0.2514, 0.7439], ["Ti", 0.1826, 0.0155, 0.5583], ["O", 0.042, 0.0718, 0.7324], ["O", 0.7943, 0.5158, 0.2495], ["H", 0.6364, 0.3516, 0.2589], ["H", 0.5501, 0.2066, 0.2858], ["H", 0.4766, 0.3334, 0.317], ["H", 0.8539, 0.4869, 0.234], ["H", 0.7205, 0.227, 0.8944], ["H", 0.1766, 0.2039, 0.8278], ["H", 0.6823, 0.6359, 0.8772], ["H", 0.5834, 0.7561, 0.9136]]}, "structure_after_r2scan": {"lattice_angstrom": [[11.424, 0.0, 0.0], [-5.712, 9.894, 0.0], [0.0, 0.0, 23.303]], "sites_fractional": [["W", 0.1329, 0.6548, 0.0731], ["Se", 0.8005, 0.3225, 0.003], ["Se", 0.7981, 0.3212, 0.1451], ["W", 0.2973, 0.9876, 0.0727], ["Se", 0.9651, 0.655, 0.0016], ["Se", 0.9675, 0.6564, 0.1441], ["W", 0.1317, 0.1548, 0.0736], ["Se", 0.7988, 0.8216, 0.0023], ["Se", 0.799, 0.8214, 0.1459], ["W", 0.2966, 0.4867, 0.0743], ["Se", 0.9645, 0.1545, 0.0021], ["Se", 0.9651, 0.1542, 0.1456], ["W", 0.4646, 0.8231, 0.0739], ["Se", 0.1316, 0.487, 0.0018], ["Se", 0.1309, 0.4881, 0.1458], ["W", 0.4641, 0.3214, 0.0732], ["Se", 0.1309, 0.9885, 0.0013], ["Se", 0.132, 0.9883, 0.1451], ["W", 0.6326, 0.6549, 0.0741], ["Se", 0.2975, 0.3216, 0.0017], ["Se", 0.2981, 0.3205, 0.1457], ["W", 0.7979, 0.9877, 0.074], ["Se", 0.4642, 0.6546, 0.0035], ["Se", 0.4646, 0.6555, 0.1457], ["W", 0.6311, 0.1548, 0.0733], ["Se", 0.2987, 0.8215, 0.0011], ["Se", 0.2974, 0.8226, 0.145], ["W", 0.798, 0.4886, 0.0736], ["Se", 0.4642, 0.1547, 0.0015], ["Se", 0.4631, 0.1535, 0.1444], ["W", 0.9653, 0.8223, 0.0734], ["Se", 0.6315, 0.4882, 0.0017], ["Se", 0.6301, 0.487, 0.1451], ["W", 0.966, 0.3216, 0.0741], ["Se", 0.6318, 0.9884, 0.0018], ["Se", 0.6315, 0.9891, 0.1456], ["Hf", 0.3157, 0.6841, 0.7627], ["O", 0.6832, 0.8475, 0.572], ["O", 0.1664, 0.4726, 0.7461], ["Ti", 0.7227, 0.562, 0.6131], ["Ti", 0.8561, 0.6791, 0.7956], ["O", 0.7992, 0.4369, 0.3644], ["Ti", 0.2198, 0.0926, 0.7134], ["Hf", 0.984, 0.5036, 0.7544], ["O", 0.1697, 0.7044, 0.5129], ["O", 0.5785, 0.6653, 0.419], ["Ti", 0.8622, 0.8631, 0.5648], ["O", 0.9043, 0.3747, 0.6832], ["Ti", 0.8804, 0.3849, 0.6064], ["O", 0.7846, 0.8326, 0.4813], ["O", 0.9076, 0.2232, 0.5838], ["O", 0.2134, 0.3745, 0.3769], ["Ti", 0.0939, 0.5153, 0.5061], ["O", 0.642, 0.7678, 0.8814], ["O", 0.8126, 0.6865, 0.5482], ["O", 0.8913, 0.5559, 0.6173], ["O", 0.8521, 0.9383, 0.3768], ["O", 0.3608, 0.6392, 0.3573], ["O", 0.6281, 0.3653, 0.6478], ["O", 0.0131, 0.0072, 0.5267], ["O", 0.8676, 0.7818, 0.6472], ["O", 0.1924, 0.2928, 0.8077], ["O", 0.4675, 0.3693, 0.8547], ["O", 0.3705, 0.6761, 0.6797], ["O", 0.6293, 0.2434, 0.7685], ["O", 0.5118, 0.9412, 0.6052], ["O", 0.5994, 0.7991, 0.2937], ["O", 0.7039, 0.2282, 0.5784], ["O", 0.9258, 0.6453, 0.7271], ["O", 0.2288, 0.9365, 0.4864], ["O", 0.1734, 0.0965, 0.6267], ["Hf", 0.0627, 0.1862, 0.5987], ["Ti", 0.138, 0.785, 0.444], ["O", 0.9069, 0.291, 0.7844], ["O", 0.3542, 0.2787, 0.723], ["Ti", 0.1703, 0.8592, 0.7793], ["O", 0.7586, 0.685, 0.3355], ["O", 0.1216, 0.6216, 0.6861], ["O", 0.0851, 0.4866, 0.5902], ["O", 0.8958, 0.4173, 0.5214], ["Ti", 0.3573, 0.4313, 0.5355], ["O", 0.2697, 0.6629, 0.2616], ["O", 0.7248, 0.0443, 0.5152], ["Ti", 0.734, 0.1418, 0.753], ["Hf", 0.7195, 0.0431, 0.6163], ["O", 0.6217, 0.0819, 0.6875], ["O", 0.4505, 0.8028, 0.824], ["Ti", 0.1984, 0.5146, 0.6534], ["O", 0.2702, 0.8143, 0.3875], ["O", 0.6505, 0.4628, 0.5476], ["O", 0.0908, 0.1194, 0.4273], ["O", 0.76, 0.2479, 0.4291], ["O", 0.8559, 0.1153, 0.7038], ["Hf", 0.4135, 0.4853, 0.3799], ["Ti", 0.4266, 0.6584, 0.2816], ["O", 0.8483, 0.5008, 0.8114], ["Ti", 0.852, 0.598, 0.3227], ["O", 0.5974, 0.5972, 0.6415], ["Ti", 0.9548, 0.9471, 0.437], ["Hf", 0.1753, 0.6305, 0.3348], ["Hf", 0.6091, 0.3004, 0.407], ["O", 0.4763, 0.3438, 0.3611], ["O", 0.0716, 0.8495, 0.5785], ["O", 0.4319, 0.7501, 0.5395], ["Ti", 0.4189, 0.9597, 0.6718], ["O", 0.3457, 0.8728, 0.7404], ["O", 0.6527, 0.2578, 0.8906], ["Ti", 0.5373, 0.2875, 0.7124], ["O", 0.5633, 0.2799, 0.2677], ["O", 0.2326, 0.4968, 0.489], ["O", 0.1481, 0.6755, 0.7978], ["O", 0.589, 0.4433, 0.7572], ["Ti", 0.6764, 0.6083, 0.4885], ["O", 0.4605, 0.6144, 0.7803], ["Ti", 0.8116, 0.2284, 0.5011], ["Hf", 0.5967, 0.8415, 0.4875], ["O", 0.0546, 0.5721, 0.4259], ["Hf", 0.4078, 0.4196, 0.7877], ["Hf", 0.0451, 0.7338, 0.6501], ["O", 0.5289, 0.6018, 0.5266], ["O", 0.1282, 0.3191, 0.6638], ["O", 0.0144, 0.8111, 0.8215], ["O", 0.3273, 0.5168, 0.6025], ["O", 0.516, 0.1049, 0.3715], ["O", 0.1675, 0.2729, 0.5314], ["O", 0.032, 0.6848, 0.3203], ["O", 0.6723, 0.4942, 0.4385], ["Ti", 0.1605, 0.2977, 0.4452], ["Hf", 0.8407, 0.9084, 0.702], ["O", 0.0284, 0.4313, 0.3332], ["Ti", 0.6004, 0.8017, 0.8102], ["O", 0.6579, 0.8632, 0.6764], ["O", 0.9986, 0.8131, 0.4268], ["O", 0.3962, 0.3203, 0.5727], ["Hf", 0.3458, 0.8699, 0.5457], ["Hf", 0.6489, 0.3825, 0.8362], ["O", 0.3994, 0.108, 0.6835], ["O", 0.254, 0.0419, 0.7864], ["O", 0.5969, 0.8942, 0.4003], ["Hf", 0.5325, 0.2581, 0.5644], ["O", 0.6972, 0.9932, 0.7929], ["O", 0.4743, 0.9446, 0.4759], ["Ti", 0.9332, 0.4005, 0.396], ["O", 0.3684, 0.0632, 0.5691], ["O", 0.7717, 0.7807, 0.7712], ["O", 0.5416, 0.2349, 0.4829], ["O", 0.993, 0.3135, 0.4565], ["O", 0.2645, 0.8361, 0.6282], ["Hf", 0.5114, 0.7023, 0.6166], ["O", 0.7309, 0.593, 0.86], ["O", 0.3612, 0.3796, 0.4577], ["O", 0.4391, 0.5125, 0.2921], ["O", 0.1247, 0.8924, 0.7075], ["Ti", 0.6876, 0.793, 0.3582], ["Ti", 0.4657, 0.9433, 0.3989], ["O", 0.8932, 0.006, 0.6199], ["Hf", 0.0443, 0.2578, 0.7432], ["Ti", 0.1833, 0.0145, 0.5565], ["O", 0.0496, 0.0783, 0.7307], ["O", 0.7968, 0.5185, 0.2521], ["H", 0.6519, 0.3572, 0.2583], ["H", 0.5747, 0.2032, 0.2754], ["H", 0.4793, 0.3209, 0.3207], ["H", 0.8619, 0.5043, 0.2314], ["H", 0.6504, 0.1745, 0.8988], ["H", 0.1809, 0.2153, 0.8293], ["H", 0.6853, 0.6398, 0.8749], ["H", 0.5782, 0.749, 0.9124]]}, "definitions": "The barrier for holes is the channel's valence edge less the insulator's, and that for electrons is the insulator's conduction edge less the channel's. By our own rule, the glass's valence edge passes over one filled level for every 20 anions, which in oxides usually puts it 0.2 to 0.7 eV under the highest, and with nitrogen can put it further. Its conduction edge passes over up to as many empty levels that are spread over fewer than ten atoms.", "run_times": ["r²SCAN and HSE06 on the channel in our DFT code, 2 runs (3 to 12 atoms): 24 to 45 s each on 16 vCPUs (AMD EPYC, Intel Xeon).", "melt, quench and vibrations of the glass with PET-MAD, 6 runs (105 atoms): 894 to 1,101 s each on 4 vCPUs (Intel Xeon).", "r²SCAN relaxation of the glass in our DFT code, 6 runs (105 atoms): 194 to 494 s each on 16 vCPUs (AMD EPYC).", "levels of the glass in our DFT code, once with HSE06 and twice with dielectric-dependent PBE0, 6 runs (105 atoms): 345 to 821 s each on 16 vCPUs (AMD EPYC, Intel Xeon).", "melt and quench of the film with PET-MAD, 16 runs (132 atoms): 2,167 to 2,782 s each on 4 vCPUs (AMD EPYC).", "relaxation of the sheet on the film with PET-MAD and D3, 16 runs (168 atoms): 325 to 737 s each on 4 vCPUs (AMD EPYC, Intel Xeon).", "r²SCAN+rVV10 relaxation of the stack in our DFT code, 16 runs (168 atoms): 107 to 567 s each on 16 vCPUs (AMD EPYC, Intel Xeon)."]}